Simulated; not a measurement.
{"formula": "Ru2CuZn", "space_group": "P4mm", "property": "Mössbauer parameters", "of": {"nucleus": "99Ru"}, "method": {"name": "r²SCAN", "program": "dft", "known_error": "In our tests its isomer shifts missed 11 measured ones by 0.06 mm/s on average, of a range of 1.9."}, "notes": ["The parameters are for atoms at rest. Velocities are for the γ ray of 89.4 keV. The coupling is eQVzz, for the excited level's tabulated quadrupole moment Q of +231 mb (Stone, IAEA, INDC(NDS)-0833, 2021). A site's number counts its element's sites in the structure's order.", "The isomer shift is against Ru metal, from the density at the nucleus by a straight line that is fitted to the measured shifts of 11 sites. Four of those are complex ions, which we calculated in salts of our own choice. We haven't compared this nucleus's calculated couplings with measured ones."], "values": {"sites": {"Ru1": {"isomer_shift_mm_per_s": -0.1, "quadrupole_coupling_mm_per_s": 0.06, "Vzz_1e21_V_per_m2": 0.8, "asymmetry": 0, "Vzz_axis": "along c"}, "Ru2": {"isomer_shift_mm_per_s": -0.06, "quadrupole_coupling_mm_per_s": 0.02, "Vzz_1e21_V_per_m2": 0.32, "asymmetry": 0, "Vzz_axis": "along c"}}, "mean_isomer_shift_mm_per_s": -0.08}, "structure": {"cell": {"a": 2.76, "c": 6.846}, "sites": [["Ru", "1a", 0, 0, 0], ["Ru", "1b", 0.5, 0.5, 0.2408], ["Cu", "1a", 0, 0, 0.5026], ["Zn", "1b", 0.5, 0.5, 0.7331]], "relaxed_in": "r²SCAN", "starting_structure": "a calculated one from the Alexandria database"}, "ground_state": {"method": "r²SCAN", "program": "dft", "energy_above_hull_meV_per_atom": 71, "magnetic_order": "none"}, "notes_on_the_results": {"notes": ["By Löwdin's projections, Ru1's d orbitals hold 7.39 electrons, and dxy + dx²−y² − (dxz + dyz)/2 − dz² is −0.11, with z along the axis of Vzz; Ru2's d orbitals hold 7.30 electrons, and dxy + dx²−y² − (dxz + dyz)/2 − dz² is −0.07, with z along the axis of Vzz. These counts move charge from anions to cations, so they compare only between sites with like neighbours, and to about 0.03 electron. A positive imbalance makes Vzz more positive, but uneven p orbitals, which aren't counted, often outweigh it."]}, "run_times": {"this_property": ["r²SCAN single point with electric field gradients (4 atoms, 19,200 k-points): 19 s on 16 vCPUs (AMD EPYC).", "r²SCAN single point with electric field gradients (4 atoms, 7,200 k-points): 77 s on 4 vCPUs (Intel Xeon).", "r²SCAN single point (4 atoms, 4,046 k-points): 44 s on 4 vCPUs (Intel Xeon).", "Together these used 13 vCPU-minutes."]}}